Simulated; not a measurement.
{"formula": "Cs2VBr4F2", "space_group": "C2/m", "property": "band gap", "method": {"name": "HSE06, without phonons or spin–orbit coupling", "program": "dft", "known_error": "In our tests on 44 magnetic insulators of 3d metals, HSE06 missed the measured gap, mostly an edge of absorption, by 0.7 eV on average, and was usually too wide."}, "notes": ["Whether the gap is direct is judged in the zone of the magnetic cell, which is twice as large as the crystal's primitive cell and folds its bands.", "HSE06 can hold up moments and open a false gap in a compound that is really a metal, as many with one d electron or a mixed valence are.", "The remaining notes are on the crystal's structure and ground state.", "r²SCAN+U+rVV10 can choose the wrong magnetic order, or give one to a crystal that really has none.", "A U can give moments to a compound with one d electron that really has none, as it does the metal SrVO₃, and VO₂, whose ions really pair."], "caution": "The crystal's structure or ground state is in some doubt; see the notes after the results.", "structure": {"cell": {"a": 12.028, "b": 7.513, "c": 5.944, "beta": 102.71}, "sites": [["Cs", "4i", 0.3302, 0, 0.6609], ["V", "2a", 0, 0, 0], ["Br", "8j", 0.0945, 0.2384, 0.8101], ["F", "4i", 0.119, 0, 0.239]], "relaxed_in": "r²SCAN+U+rVV10 (U = 1 eV on V)", "starting_structure": "a calculated one from the Alexandria database"}, "values": {"band_gap_eV": 2.42, "gap_type": "indirect, but nearly direct", "least_direct_gap_eV": 2.43, "sizes_of_the_largest_moments_within_atomic_spheres_μB": {"V": 0.77}}, "ground_state": {"method": "r²SCAN+U+rVV10", "program": "dft", "energy_above_hull_meV_per_atom": 32, "band_gap_eV": 1.36, "magnetic_order": "antiferromagnetic", "kind_of_order_is_decided_in_this_method": false}, "notes_on_the_results": {"notes": ["The remaining notes are on the crystal's structure and ground state.", "The magnetic order is undecided, since the lowest states are too close to rank with confidence."]}, "run_times": {"this_property": ["HSE06 single point with band energies (18 atoms, 18 k-points, bands at 8 k-points, spin-polarised): 42 s on 32 vCPUs (Intel Xeon)."]}}